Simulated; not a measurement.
{"formula": "C7H11MnN5O7", "space_group": "P-1", "property": "altermagnetism and spin splitting", "method": {"name": "r²SCAN+rVV10", "program": "dft", "known_error": "Its classing of a given order agreed with a second analysis for all 137 antiferromagnets in our tests, so it is as sure as the calculated order and structure."}, "notes": ["These values belong to the calculated collinear order, which may well not be the real one, and another order would have others.", "The remaining notes are on the crystal's structure and ground state.", "Without a U, the gap in r²SCAN+rVV10 of a compound with moments on an open d shell can be several times too narrow.", "r²SCAN+rVV10 can choose the wrong magnetic order, or give one to a crystal that really has none."], "caution": "The crystal's structure or ground state is in some doubt; see the notes after the results.", "values": {"is_altermagnet": false, "largest_spin_moment_within_a_sphere_μB": 4.18}, "structure": {"cell": {"a": 7.703, "b": 9.453, "c": 8.448, "alpha": 82.18, "beta": 86.58, "gamma": 72.57}, "sites": [["Mn", "2i", 0.2002, 0.1947, 0.0675], ["C", "2i", 0.0064, 0.4927, 0.9093], ["C", "2i", 0.0813, 0.9567, 0.9505], ["C", "2i", 0.1001, 0.7737, 0.465], ["C", "2i", 0.2543, 0.5411, 0.4493], ["C", "2i", 0.3071, 0.6355, 0.327], ["C", "2i", 0.3383, 0.3862, 0.4595], ["C", "2i", 0.5084, 0.4383, 0.2344], ["O", "2i", 0.0764, 0.3939, 0.1825], ["O", "2i", 0.0711, 0.8444, 0.8954], ["O", "2i", 0.0987, 0.3701, 0.8669], ["O", "2i", 0.2156, 0.0098, 0.9331], ["O", "2i", 0.2808, 0.0512, 0.2804], ["O", "2i", 0.3816, 0.9624, 0.642], ["O", "2i", 0.4604, 0.2037, -0.0166], ["N", "2i", 0.1207, 0.633, 0.5353], ["N", "2i", 0.2093, 0.7812, 0.3387], ["N", "2i", 0.2977, 0.2859, 0.5705], ["N", "2i", 0.4363, 0.5858, 0.2159], ["N", "2i", 0.4678, 0.3393, 0.3475], ["H", "2i", 0.0008, 0.8677, 0.51], ["H", "2i", 0.0469, 0.6072, 0.6349], ["H", "2i", 0.2136, 0.3187, 0.6644], ["H", "2i", 0.2596, 0.9516, 0.2941], ["H", "2i", 0.316, 0.9775, 0.7438], ["H", "2i", 0.3531, 0.1747, 0.5653], ["H", "2i", 0.4053, 0.0362, 0.3176], ["H", "2i", 0.4212, 0.8518, 0.642], ["H", "2i", 0.3862, 0.6087, 0.8512], ["H", "2i", 0.4258, 0.8707, 0.9829], ["H", "2i", 0.5065, 0.7147, 0.0894]], "relaxed_in": "r²SCAN+rVV10", "starting_structure": "a measured one from the Crystallography Open Database"}, "ground_state": {"method": "r²SCAN+rVV10", "program": "dft", "energy_above_hull_meV_per_atom": 108, "magnetic_order": "antiferromagnetic"}, "notes_on_the_results": {"notes": ["In the calculated order, spins are opposed in all of the Mn–Mn pairs at 5.15 Å and in all at 5.66 Å. The real crystal's pattern can be another.", "It isn't an altermagnet, since an inversion takes one spin's atoms to the other's, which makes the two spins' bands the same at every k-point. None of the orders that were searched is one.", "The remaining notes are on the crystal's structure and ground state.", "The crystal's relaxation moved far from the starting structure.", "Its volume ends 8% smaller and its cell's c ends 13% shorter than in the measured structure from which it began. The calculation leaves out thermal and zero-point expansion."]}}